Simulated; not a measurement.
{"formula": "LiNbO3", "space_group": "R3c", "property": "Seebeck coefficient against doping and temperature", "of": {"carriers": "holes"}, "method": {"name": "Boltzmann equation at a constant relaxation time, on HSE06's bands with spin–orbit coupling, as our own script fitted them to its levels and r²SCAN's", "program": "The DFT code and BoltzTraP2 26.3.1", "known_error": "In our only tests with gaps over 1 eV in r²SCAN, on three oxides and TiCoSb, whose gaps reach 2.2 eV, it fell short of all 14 measured coefficients, typically by a third."}, "notes": ["BoltzTraP2 interpolated the bands from 343 k-points that symmetry leaves distinct, and misses further points near the edges by about 1 meV.", "Each mass is that of one parabolic band with as many holes and the same conductivity or Seebeck coefficient.", "The values without an axis are for grains of all orientations side by side.", "While one sign of carrier conducts, the coefficient depends on how the relaxation time changes with energy, and not on its length. The second set of values has scattering in proportion to the density of states, which in doped crystals missed measurements by more, nearly always falling short, and sometimes had the wrong sign.", "Doping only moves the Fermi level in the static crystal's bands, which is crude at 10²¹ per cm³. Phonon drag and polarons are left out, and whether the crystal can be so doped or so heated isn't calculated.", "The remaining notes are on the crystal's structure and ground state.", "In a wide-gap oxide of Ti, V, Nb, Ta, Mo or W, the gap in r²SCAN is typically 0 to 15% below the measured edge of absorption, by our tests."], "caution": "Some of these results are doubtful; see the notes after them.", "structure": {"cell": {"a": 5.138, "c": 13.885}, "sites": [["Li", "6a", 0, 0, 0], ["Nb", "6a", 0, 0, 0.218], ["O", "18b", 0.0448, 0.3436, 0.281]], "relaxed_in": "r²SCAN", "starting_structure": "a measured one from the Crystallography Open Database"}, "values": {"net_doping_per_cm3": [1e+18, 1e+19, 1e+20, 1e+21], "seebeck_coefficient_microvolt_per_K": {"300 K": [736, 538, 345, 184], "600 K": [857, 659, 462, 269], "900 K": [907, 708, 510, 314]}, "seebeck_coefficient_with_scattering_by_density_of_states_microvolt_per_K": {"300 K": [622, 425, 232, 68], "600 K": [759, 561, 364, 180], "900 K": [838, 640, 442, 251]}, "seebeck_coefficient_by_axis_microvolt_per_K": {"a": {"300 K": [721, 523, 330, 168], "600 K": [845, 647, 450, 259], "900 K": [897, 699, 501, 305]}, "c": {"300 K": [798, 601, 407, 233], "600 K": [888, 690, 492, 295], "900 K": [926, 728, 530, 332]}}, "conductivity_over_relaxation_time_1e18_per_ohm_m_s": {"300 K": [0.0093, 0.093, 0.91, 7.6], "600 K": [0.0058, 0.058, 0.58, 5.5], "900 K": [0.0046, 0.046, 0.46, 4.5]}, "conductivity_over_relaxation_time_by_axis_1e18_per_ohm_m_s": {"a": {"300 K": [0.011, 0.11, 1.1, 8.6], "600 K": [0.0063, 0.063, 0.62, 5.8], "900 K": [0.0047, 0.047, 0.47, 4.5]}, "c": {"300 K": [0.0054, 0.054, 0.54, 5.5], "600 K": [0.0049, 0.05, 0.49, 4.9], "900 K": [0.0044, 0.044, 0.44, 4.3]}}, "fermi_level_below_the_valence_band_top_eV": {"300 K": [-0.15, -0.09, -0.03, 0.04], "600 K": [-0.38, -0.26, -0.14, -0.02], "900 K": [-0.64, -0.46, -0.28, -0.1]}, "conductivity_mass_in_electron_masses": {"300 K": [3.0, 3.0, 3.1, 3.7], "600 K": [4.8, 4.8, 4.9, 5.1], "900 K": [6.1, 6.1, 6.1, 6.3]}, "seebeck_mass_in_electron_masses": {"300 K": [6.5, 6.6, 6.8, 8.3], "600 K": [8.4, 8.4, 8.4, 8.6], "900 K": [8.2, 8.2, 8.2, 8.2]}, "highest_power_factor_over_relaxation_time_1e10_W_per_m_K2_s": {"300 K": 26, "600 K": 40, "900 K": 44}, "doping_at_that_power_factor_per_cm3": {"300 K": 1e+21, "600 K": 1e+21, "900 K": 1e+21}, "seebeck_coefficient_at_that_power_factor_microvolt_per_K": {"300 K": 184, "600 K": 269, "900 K": 314}, "gap_of_these_bands_eV": 4.99}, "ground_state": {"method": "r²SCAN", "program": "dft", "energy_above_hull_meV_per_atom": 0, "magnetic_order": "none"}, "notes_on_the_results": {"notes": ["The bands are r²SCAN's, corrected by a fit to HSE06's own levels at 51 k-points. Near the edges the fit misses a point that is left out of it by about 2 meV, on average.", "The bands have a gap of 4.99 eV, against a gap of 3.96 eV in r²SCAN with spin–orbit coupling.", "Within 0.3 eV of their top, the valence bands have maxima at Γ (one valley), at Γ (one valley, 0.02 eV lower), at a point near k = (0.21, 0.15, 0.06) (one valley, with one spin, 0.08 eV lower), at a point near k = (0.19, 0.19, 0) (6 valleys, with one spin, 0.08 eV lower) and further off at other points. Here k is in the reciprocal axes of the conventional cell. Valleys with a barrier of under 15 meV between them count as one. Where the coupling parts the spins, a valley that is named for a point may lie beside it.", "The highest power factor is sought among the dopings of 10¹⁷ to 10²¹ per cm³ that give the coefficient the carriers' own sign, and leave the Fermi level within 0.5 eV of the gap. At 300, 600 and 900 K it is still rising at one of those limits."]}, "run_times": {"this_property": ["r²SCAN+SOC single point with band energies, 4 runs (10 atoms, 108 k-points): from 11 s (bands at 49 k-points) to 37 s (bands at 130 k-points) on 16 vCPUs (AMD EPYC), summing to 97 s.", "r²SCAN+SOC single point with band energies, 2 runs (10 atoms, 108 k-points): 31 s (bands at 17 k-points) and 47 s (bands at 13 k-points) on 4 vCPUs.", "Gaussian-process model of a hybrid's correction to the bands, 3 runs: 4 to 5 s each on 4 vCPUs (AMD EPYC), summing to 14 s.", "HSE06+SOC single point with band energies, 2 runs (10 atoms, 4×4×4 k-mesh, light settings): 5.0 min (bands at 21 k-points) and 7.2 min (bands at 17 k-points) on 16 vCPUs.", "BoltzTraP2, band interpolation and Boltzmann transport (10 atoms, 24 bands, 343 irreducible k-points): 19 s on 4 vCPUs (AMD EPYC).", "BoltzTraP2, band interpolation and search for valleys (10 atoms, 24 bands, 343 irreducible k-points): 6 s on 4 vCPUs (AMD EPYC).", "Together these used 3.8 vCPU-hours."]}}